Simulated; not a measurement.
{"formula": "MoCo2Pt", "space_group": "I-4m2", "property": "magnetocrystalline anisotropy and orbital moments", "method": {"name": "r²SCAN with spin–orbit coupling, in the projected form, by second variation, summed by tetrahedra", "program": "dft", "known_error": "On 20 ferromagnetic metals in our tests, given their measured structures and orders, it had the measured easy direction for 16 and the anisotropy constant within a factor of two for 10, but another order can reverse its sign. r²SCAN has no unique form for spins that can tilt. On 60 random magnets with small cells, in the DFT code but with smearing, older PAW data and coarser k-meshes, the spin–orbit part in its multicollinear form, which we trust less, differed from the projected form's by a median of 21%, and had the other sign for 6. In the projected form, second variation came within 10% of self-consistent runs for 56 of the 58 of those that had both."}, "notes": ["The anisotropy is for 0 K, and includes the dipolar energy. We haven't tested the orbital moments against measurements.", "An element's sites are numbered as they come in the structure.", "The remaining notes are on the crystal's structure and ground state.", "r²SCAN puts the magnetic metals Cr, Fe and Co too low in energy beside many of their compounds, so one that has been made can seem unstable, most of all where that element is among its competing phases.", "r²SCAN can give a metal moments that are too large, or that the real one lacks, and can choose the wrong order."], "caution": "Some of these results are doubtful; see the notes after them.", "values": {"anisotropy_constant_MJ_per_m3": 0.081, "anisotropy_energy_meV_per_magnetic_atom": 0.013, "easy_axis": "c", "direction_is_clear_of_the_k_point_error": false, "spin_magnetisation_T": 0.61, "orbital_moments_μB": {"spins along c": {"Mo": 0.004, "Co1": 0.073, "Co2": 0.037, "Pt": 0.004}, "spins along a": {"Mo": -0.009, "Co1": 0.067, "Co2": 0.051, "Pt": 0.016}}}, "structure": {"cell": {"a": 3.713, "c": 7.574}, "sites": [["Mo", "2a", 0, 0, 0], ["Co", "2b", 0, 0, 0.5], ["Co", "2c", 0, 0.5, 0.25], ["Pt", "2d", 0, 0.5, 0.75]], "relaxed_in": "r²SCAN", "starting_structure": "a calculated one from the Alexandria database"}, "ground_state": {"method": "r²SCAN", "program": "dft", "energy_above_hull_meV_per_atom": 116, "magnetic_order": "ferromagnetic"}, "notes_on_the_results": {"notes": ["Spin–orbit coupling is added to the collinear state by second variation. In r²SCAN the spin moments within atomic spheres are Mo −0.10, Co1 1.73, Co2 1.42, Pt −0.04 μB.", "The easy axis comes out as c. Spins at right angles to it, along a, cost 0.0132 meV per magnetic atom more, so K = 0.081 MJ/m³, to within about 0.194 from the k-points and how they are summed. K is too near its error, so which direction is easier isn't settled.", "In meV per magnetic atom, the energy along a less that along c is made of +0.0115 from spin–orbit coupling in second variation with smearing, −0.0044 from removing the smearing and +0.0062 from the dipolar fields between the atoms (without a sample's shape). Half the change in each element's spin–orbit energy is Mo −0.0635, Co −0.0678, Pt +0.1029. That splits what two elements cause together equally between them, and would add up to the first part if second order were exact. Here the shares add up to −0.0284, which is far from it, so they are at best a rough guide to which element causes the anisotropy.", "Orbital moments are means over a site's atoms, projected on orthogonalised (Löwdin) atomic orbitals, in second variation, and positive where parallel to the atom's spin.", "The anisotropy field 2|K|/M would be 0.332 T and the hardness 0.52, but no field, magnetic hardness or energy product is given as a value, since K's sign isn't settled.", "The elements' parts nearly cancel, so second variation may be far off a self-consistent result.", "The dipolar part is summed over the spin density of the run without spin–orbit coupling. It leaves out each atom's field on itself, taking an atom to be all the points that lie nearest to it. With touching spheres as the atoms, it would be +0.0058 meV per magnetic atom, in place of +0.0062.", "In its projected form, r²SCAN sees the spin density only along the direction that is being tested, so a tilt of the spins away from that direction has no exchange field.", "By the DFT code's own check, second variation's spin–orbit part may be off even in sign, through terms of higher order in the coupling or too coarse a k-mesh.", "The finest k-mesh has 23,328 points. The directions' energies are summed on it by tetrahedra, which have no smearing but converge more slowly with the k-mesh. The density, the spin and orbital moments and the elements' shares have a Gaussian smearing of 0.1 eV. The PAW data and the cutoff, of 627 eV, are the defaults of the DFT code."]}, "run_times": {"this_property": ["r²SCAN single point (4 atoms, 864 k-points, spin-polarised): 17 s on 4 vCPUs (Intel Xeon).", "NumPy and SciPy, dipolar sum over the spin density: 1 s on 4 vCPUs (Intel Xeon).", "r²SCAN single point with force-theorem magnetic anisotropy, continued from the converged state, 2 runs (4 atoms, 864 k-points, spin-polarised): 2.7 min (6,912-point k-mesh for the non-self-consistent bands) and 6.0 min (23,328-point k-mesh for the non-self-consistent bands) on 4 vCPUs (Intel Xeon).", "Together these used 36 vCPU-minutes."]}}